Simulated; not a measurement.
{"formula": "Rb3LiTl2I6", "space_group": "C2/m", "property": "electric field gradients and quadrupole couplings", "method": {"name": "r²SCAN+rVV10", "program": "dft", "known_error": "In our tests on 74 crystals, 83 quadrupole couplings of various elements lay typically 10% from the measured ones, and within 25% four times in five, though small ones can be far off."}, "notes": ["The gradients are for atoms at rest. Vzz is the tensor's principal value of largest size. A coupling is the size of eQVzz/h, for the isotope's tabulated quadrupole moment Q (Stone, IAEA, INDC(NDS)-0833, 2021). A site's number counts its element's sites in the structure's order.", "Spin–orbit coupling is left out, which can move the gradients at and beside Tl and I. In our tests it moved some heavy elements' by next to nothing, and Bi's in Bi₂Se₃ by over half.", "We haven't compared a gradient at Tl with measurement, so the known error doesn't cover it.", "The remaining notes are on the crystal's structure and ground state.", "Without spin–orbit coupling, the gap in r²SCAN+rVV10 of a halide of Tl or Pb is typically about 10% too narrow.", "With spin–orbit coupling a gap in r²SCAN+rVV10 is usually too narrow, so it needn't be nearer the real one than the gap without."], "caution": "Some of these results are doubtful; see the notes after them.", "values": {"sites": {"Rb1": {"Vzz_1e21_V_per_m2": -2.69, "asymmetry": 0.33, "isotope": "87Rb", "quadrupole_coupling_size_MHz": 8.68, "highest_NQR_line_MHz": 4.42}, "Rb2": {"Vzz_1e21_V_per_m2": -1.56, "asymmetry": 0.28, "isotope": "87Rb", "quadrupole_coupling_size_MHz": 5.03, "highest_NQR_line_MHz": 2.55}, "Li": {"Vzz_1e21_V_per_m2": 0.014, "asymmetry": 0.49, "isotope": "7Li", "quadrupole_coupling_size_MHz": 0.013, "highest_NQR_line_MHz": 0.007}, "Tl": {"Vzz_1e21_V_per_m2": 3.09, "asymmetry": 0.13}, "I1": {"Vzz_1e21_V_per_m2": -1.65, "asymmetry": 0.66, "Vzz_axis": "at 54° to its shortest bond (to Li)", "isotope": "127I", "quadrupole_coupling_size_MHz": 27.4, "highest_NQR_line_MHz": 7.66}, "I2": {"Vzz_1e21_V_per_m2": 1.85, "asymmetry": 0.94, "Vzz_axis": "towards a neighbouring Li", "isotope": "127I", "quadrupole_coupling_size_MHz": 30.8, "highest_NQR_line_MHz": 8.22}}}, "structure": {"cell": {"a": 8.598, "b": 14.768, "c": 8.529, "beta": 109.63}, "sites": [["Rb", "2a", 0, 0, 0], ["Rb", "4g", 0, 0.3217, 0], ["Li", "2d", 0, 0.5, 0.5], ["Tl", "4h", 0, 0.1625, 0.5], ["I", "4i", 0.2701, 0, 0.7336], ["I", "8j", 0.2248, 0.3467, 0.7193]], "relaxed_in": "r²SCAN+rVV10", "starting_structure": "a calculated one from the Alexandria database"}, "ground_state": {"method": "r²SCAN+rVV10", "program": "dft", "energy_above_hull_meV_per_atom": 45, "magnetic_order": "none"}, "notes_on_the_results": {"notes": ["By Löwdin's projections, I1's p orbital along the axis of Vzz holds 1.86 electrons, and the two across it 1.85 each on average; I2's p orbital along the axis of Vzz holds 1.89 electrons, and the two across it 1.84 each on average. These counts move charge from anions to cations, so they compare only between sites with like neighbours, and to about 0.03 electron. In our tests an imbalance of under 0.2 electron followed the gradient poorly.", "Where the asymmetry is near 1, Vzz's sign and axis say little."]}, "run_times": {"this_property": ["r²SCAN+rVV10 single point with electric field gradients (12 atoms, 100 k-points): 19 s on 16 vCPUs (Intel Xeon).", "r²SCAN+rVV10 single point (12 atoms, 100 k-points): 29 s on 16 vCPUs (Intel Xeon).", "Together these used 13 vCPU-minutes."]}}